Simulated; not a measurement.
{"formula": "Na2Hf(OH)6", "space_group": "R-3", "property": "phonon spectrum", "method": {"name": "harmonic phonons by finite displacements in r²SCAN+rVV10", "program": "Our DFT code for the forces and phonopy 4.13 for the interpolation, with our own scripts for the force constants and sums", "known_error": "In our tests of r²SCAN, 11 of 136 crystals with a measured structure had an imaginary mode, and in 7 crystals whose lowest mode was at 20i to 73i cm⁻¹, VASP's lay within 9 cm⁻¹ of it."}, "notes": ["The force constants are from frozen waves at 4 distinct wavevectors, on a superlattice that is at least 11 Å across.", "The LO–TO splitting is from Born charges and ε∞ found by perturbation theory in our DFT code with r²SCAN.", "The optical frequencies at Γ are without the shift of the longitudinal modes.", "The zone's boundary is listed only where a wave doubles the cell.", "The dispersion's lines are in the reciprocal axes of the conventional cell, and run from Γ up to the wave that doubles the primitive cell. A point with * is interpolated, which is least sure for the lowest branches, and can make a real mode imaginary. At ζ = 0 the longitudinal modes have their shift for that direction.", "A negative frequency is an imaginary one.", "Wavevectors q are in the reciprocal axes of the conventional cell.", "The values leave out spin–orbit coupling.", "The remaining notes are on the crystal's structure and ground state.", "The gap in r²SCAN+rVV10 is typically 20 to 30% too narrow, by our tests."], "caution": "Some of these results are doubtful; see the notes after them.", "values": {"has_imaginary_modes": true, "most_imaginary_frequency_cm-1": -236, "most_imaginary_at": "q = (0, 0, 3/2)", "highest_frequency_cm-1": 3802, "optical_frequencies_at_gamma_cm-1": [-189, -73, -73, 137, 141, 190, 190, 194, 194, 214, 235, 235, 238, 238, 247, 260, 260, 285, 307, 307, 317, 396, 436, 442, 442, 447, 447, 579, 644, 644, 727, 727, 822, 822, 854, 928, 3745, 3752, 3752, 3753, 3753, 3776], "highest_longitudinal_frequency_at_gamma_cm-1": 3802, "frequencies_at_zone_boundary_cm-1": {"q = (0, 0, 3/2)": [-236, 52, 52, 77, 77, 87, 143, 144, 182, 182, 199, 199, 213, 215, 219, 219, 234, 234, 256, 256, 293, 316, 316, 329, 399, 423, 423, 489, 489, 547, 573, 621, 621, 739, 739, 793, 793, 862, 941, 3746, 3752, 3752, 3752, 3752, 3801], "q = (0, 1/2, 1)": [-182, -159, 71, 78, 82, 98, 119, 147, 151, 173, 187, 206, 209, 224, 233, 237, 240, 254, 264, 293, 299, 301, 313, 330, 413, 431, 453, 458, 506, 575, 592, 609, 639, 726, 771, 774, 851, 880, 885, 3746, 3748, 3749, 3758, 3765, 3773], "q = (1/2, 0, 1/2)": [-166, -153, 34, 68, 71, 97, 121, 134, 154, 176, 197, 212, 212, 224, 227, 232, 237, 251, 270, 293, 298, 302, 315, 331, 414, 436, 454, 466, 477, 576, 600, 613, 690, 739, 748, 770, 841, 873, 900, 3746, 3748, 3750, 3758, 3767, 3767]}, "dispersion_cm-1": {"(ζ, 0, 0)": {"ζ = 0": [-189, -73, 0, 0, 0, 137, 141, 190, 190, 190, 194, 198, 214, 235, 235, 238, 247, 258, 260, 285, 307, 307, 317, 396, 399, 436, 442, 442, 447, 579, 583, 644, 644, 727, 757, 822, 822, 854, 928, 3745, 3752, 3753, 3753, 3753, 3776], "ζ = 3/4*": [-219, -136, 58, 71, 78, 118, 129, 136, 176, 186, 195, 201, 204, 211, 220, 233, 251, 254, 260, 276, 301, 305, 322, 338, 406, 431, 435, 478, 492, 555, 576, 630, 645, 718, 735, 800, 839, 848, 925, 3746, 3750, 3750, 3755, 3758, 3788], "ζ = 1*": [-225, -65, -65, 72, 72, 80, 139, 144, 179, 179, 198, 198, 214, 219, 227, 227, 236, 236, 255, 255, 295, 314, 314, 327, 400, 428, 428, 482, 482, 544, 576, 627, 627, 736, 736, 801, 801, 859, 939, 3746, 3752, 3752, 3753, 3753, 3801], "ζ = 3/2": [-182, -159, 71, 78, 82, 98, 119, 147, 151, 173, 187, 206, 209, 224, 233, 237, 240, 254, 264, 293, 299, 301, 313, 330, 413, 431, 453, 458, 506, 575, 592, 609, 639, 726, 771, 774, 851, 880, 885, 3746, 3748, 3749, 3758, 3765, 3773]}, "(ζ, ζ, 0)": {"ζ = 0": [-189, -73, 0, 0, 0, 137, 141, 190, 190, 190, 194, 198, 214, 235, 235, 238, 247, 258, 260, 285, 307, 307, 317, 396, 399, 436, 442, 442, 447, 579, 583, 644, 644, 727, 757, 822, 822, 854, 928, 3745, 3752, 3753, 3753, 3753, 3776], "ζ = 1/3*": [-179, -138, -67, 74, 81, 87, 126, 128, 154, 177, 192, 200, 226, 230, 234, 238, 251, 256, 260, 271, 280, 314, 320, 327, 416, 431, 448, 464, 502, 575, 578, 650, 656, 738, 750, 767, 862, 870, 887, 3746, 3748, 3748, 3762, 3763, 3768], "ζ = 5/12*": [-189, -152, 48, 75, 83, 94, 121, 137, 159, 171, 192, 196, 224, 224, 236, 238, 244, 254, 266, 276, 288, 312, 319, 326, 414, 430, 452, 461, 505, 575, 586, 617, 658, 720, 766, 774, 855, 877, 885, 3746, 3748, 3749, 3759, 3765, 3772], "ζ = 1/2": [-182, -159, 71, 78, 82, 98, 119, 147, 151, 173, 187, 206, 209, 224, 233, 237, 240, 254, 264, 293, 299, 301, 313, 330, 413, 431, 453, 458, 506, 575, 592, 609, 639, 726, 771, 774, 851, 880, 885, 3746, 3748, 3749, 3758, 3765, 3773]}, "(0, 0, ζ)": {"ζ = 0": [-182, -73, -73, 0, 0, 0, 137, 144, 190, 190, 194, 194, 214, 235, 235, 238, 238, 247, 260, 260, 303, 307, 307, 317, 396, 442, 442, 447, 447, 538, 579, 644, 644, 727, 727, 822, 822, 854, 932, 3745, 3752, 3752, 3753, 3753, 3802], "ζ = 3/4*": [-213, -84, -84, 56, 56, 67, 138, 144, 181, 181, 197, 197, 215, 225, 231, 231, 237, 237, 255, 255, 297, 312, 312, 325, 400, 432, 432, 474, 474, 542, 578, 633, 633, 733, 733, 809, 809, 857, 937, 3746, 3752, 3752, 3753, 3753, 3802], "ζ = 3/2": [-236, 52, 52, 77, 77, 87, 143, 144, 182, 182, 199, 199, 213, 215, 219, 219, 234, 234, 256, 256, 293, 316, 316, 329, 399, 423, 423, 489, 489, 547, 573, 621, 621, 739, 739, 793, 793, 862, 941, 3746, 3752, 3752, 3752, 3752, 3801]}}, "density_of_states": {"bin_width_cm-1": 200, "percent_of_modes": [20, 28, 15, 10, 8, 0, 0, 0, 0, 0, 0, 0, 0, 0, 0, 0, 0, 0, 13, 0], "percent_imaginary": 5.2}, "mean_frequency_cm-1": null, "zero_point_energy_meV_per_atom": null, "vibrational_entropy_J_per_K_mol_atoms": null, "isochoric_heat_capacity_J_per_K_mol_atoms": null}, "structure": {"cell": {"a": 5.913, "c": 14.005}, "sites": [["Na", "6c", 0, 0, 0.332], ["Hf", "3a", 0, 0, 0], ["O", "18f", 0.0037, 0.2966, 0.0819], ["H", "18f", -0.0266, 0.7034, 0.8499]], "relaxed_in": "r²SCAN+rVV10", "starting_structure": "a measured one from the Crystallography Open Database"}, "ground_state": {"method": "r²SCAN+rVV10", "program": "our DFT code", "energy_above_hull_meV_per_atom": 11, "magnetic_order": "none"}, "notes_on_the_results": {"notes": ["There are imaginary modes at 4 of the 4 wavevectors that were calculated. The lowest calculated mode is 236i cm⁻¹ at q = (0, 0, 3/2). It has 93% of its kinetic energy on H, and moves the atoms mostly perpendicular to c. H moves furthest. So the crystal would distort at 0 K, unless zero-point motion prevents it. Heat can make such a structure stable, which harmonic phonons can't show.", "The sums over the modes don't count as values, since they need every mode to be real. With every imaginary mode, which is 5.2% of all, taken as a real one of the same size, the sums over the zone give a mean frequency of 820 cm⁻¹, a zero-point energy of 152.5 meV per atom, and at 298 K an entropy of 17.9 and a heat capacity of 16.3 J/(K·mol of atoms). The lowest gap in the spectrum runs from 507 to 538 cm⁻¹."]}, "run_times": {"this_property": ["Our DFT code, r²SCAN+rVV10 single point, 17 runs (15 atoms, 4×4×4 k-mesh): 10 to 20 s each on 4 vCPUs (AMD EPYC), summing to 4.5 min.", "Our DFT code, r²SCAN+rVV10 single point, 56 runs (30 atoms, 32 k-points): 5 to 11 s each on 16 vCPUs (AMD EPYC), summing to 7.7 min.", "Our DFT code, r²SCAN DFPT permittivity and Born charges with their ground state (15 atoms, 4×4×4 k-mesh, further k-points of its own for the field's response): 7 s on 16 vCPUs (Intel Xeon).", "phonopy, phonon spectrum and thermal properties from given force constants (15 atoms): 4 s on 4 vCPUs (AMD EPYC).", "phonopy, phonon density of states from given force constants (15 atoms): 3 s on 4 vCPUs (AMD EPYC).", "phonopy, phonon dispersion from given force constants (15 atoms): 1 s on 4 vCPUs (AMD EPYC).", "Together these used 2.4 vCPU-hours."]}}